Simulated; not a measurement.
{"formula": "Ni3Cr10O18", "space_group": "P-3", "property": "relaxed structure and formation energy", "method": {"name": "r²SCAN+U (U = 2.4 eV on Ni and 1 eV on Cr)", "program": "dft", "known_error": "On oxides and halides with a U in our tests, it missed measured formation enthalpies by 0.03 eV per atom and volumes by 1% on average. Its competing phases and elements may have used any of our builds. Put on one zero, their energies agreed within 0.13 meV per atom in nine of ten, but about one magnetic run in fifty ended in another state."}, "notes": ["A learned potential took the relaxation's first steps, and DFT finished it. No distortion of lower symmetry was looked for, except any that an order of spins or orbitals brings, so the crystal may be unstable against one.", "The hull is built from a list of measured and predicted phases of these elements, in the same method. Most of those were relaxed by a learned potential and then loosely by DFT, which in a few left the potential's cell as it was.", "The energies of the metals with a U, and of O₂, F₂ and Cl₂, each have a shift that is fitted to measured formation enthalpies.", "A label such as Ni1 counts that element's sites, in the structure's order.", "The formation energy is relative to Ni's fitted energy, Cr's fitted energy and O₂'s fitted energy.", "Our list of phases has no other structure of this formula, so none was compared.", "Its gap is called direct or indirect in the zone of the magnetic cell, which is twice as large as the crystal's primitive cell and folds its bands.", "In our tests on oxides, the gap in r²SCAN with a U missed measured ones by 0.5 eV on average, and was about as often too wide as too narrow.", "r²SCAN+U can choose the wrong magnetic order, or give one to a crystal that really has none."], "values": {"formation_energy_eV_per_atom": -2.103, "energy_above_hull_meV_per_atom": 51, "band_gap_eV": 2.59, "gap_is_direct": true, "least_direct_gap_eV": 2.59, "density_g_per_cm3": 5.45, "volume_Å3_per_atom": 9.68, "magnetic_order": "antiferromagnetic", "kind_of_order_is_decided_in_this_method": true, "net_moment_μB_per_formula_unit": 0.0, "dimensions_of_bonding": 3, "is_polar": false, "nearest_neighbours_Å": {"Cr–O": 1.96, "Ni–O": 2.03}, "neighbours": {"Ni1": "6 O at 2.05 Å and 2 Cr at 2.42 Å [NiO₆ octahedron]", "Ni2": "6 O (3 at 2.03 and 3 at 2.18 Å) [NiO₆ octahedron, angles 76 to 99°]", "Cr1": "6 O (3 at 1.96 and 3 at 2.01 Å), 1 Ni at 2.42 Å and 1 Cr at 2.54 Å [CrO₆ octahedron, angles 86 to 95°]", "Cr2": "6 O (3 at 1.96 and 3 at 2.05 Å) and 1 Cr at 2.54 Å [CrO₆ octahedron, angles 82 to 99°]", "Cr3, Cr4 and Cr5": "6 O at 1.97 to 2.02 Å [CrO₆ octahedron, angles 81 to 99°]", "O1 and O3": "4 Cr at 1.96 to 2.05 Å", "O2": "2 Cr at 2.01 Å and 3 Ni (1 at 2.03, 1 at 2.05 and 1 at 2.18 Å)"}, "shortest_distances_of_other_pairs_Å": {"Ni–Ni": 2.88}, "lowest_mixture_of_other_formulas": [{"formula": "Cr2O3", "space_group": "R-3c", "share_of_atoms": 0.806, "formation_energy_eV_per_atom": -2.375, "structure_is_from": "the Materials Project"}, {"formula": "NiO", "space_group": "Fm-3m", "share_of_atoms": 0.194, "formation_energy_eV_per_atom": -1.234, "structure_is_from": "the Materials Project"}], "energy_above_that_mixture_meV_per_atom": 51}, "structure": {"cell": {"a": 4.965, "c": 14.051}, "sites": [["Ni", "1a", 0, 0, 0], ["Ni", "2d", "1/3", "2/3", 0.02], ["Cr", "2c", 0, 0, 0.1719], ["Cr", "2c", 0, 0, 0.3529], ["Cr", "2d", "1/3", "2/3", 0.3241], ["Cr", "2d", "1/3", "2/3", 0.514], ["Cr", "2d", "1/3", "2/3", 0.8208], ["O", "6g", 0.005, 0.315, 0.7426], ["O", "6g", 0.0305, 0.6872, 0.9114], ["O", "6g", 0.0287, 0.3602, 0.4194]], "relaxed_in": "r²SCAN+U (U = 2.4 eV on Ni and 1 eV on Cr)", "before_relaxation": {"source": "a calculated one from the Open Quantum Materials Database", "space_group": "P-3", "cell": {"a": 5.036, "c": 14.067}, "sites": [["Ni", "1a", 0, 0, 0], ["Ni", "2d", "1/3", "2/3", 0.0191], ["Cr", "2c", 0, 0, 0.1694], ["Cr", "2c", 0, 0, 0.356], ["Cr", "2d", "1/3", "2/3", 0.3211], ["Cr", "2d", "1/3", "2/3", 0.5162], ["Cr", "2d", "1/3", "2/3", 0.8204], ["O", "6g", 0.0075, 0.3121, 0.7429], ["O", "6g", 0.0315, 0.6882, 0.9139], ["O", "6g", 0.0334, 0.3652, 0.4194]]}}, "notes_on_the_results": {"notes": ["Through its 6 O, Ni1 shares faces with 2 Cr, edges with 6 Ni, and corners with 6 Cr. Through its 6 O, Ni2 shares a face with 1 Cr, edges with 6 Ni, and corners with 9 Cr. Through its 6 O, Cr1 shares faces with 1 Ni and 1 Cr, edges with 3 Cr, and corners with 6 Ni and 3 Cr (Cr–O–Cr 131°). Through their 6 O, Cr2 to Cr4 each share a face with 1 Cr, edges with 3 Cr, and corners with 9 Cr (Cr–O–Cr 121 to 135°). Through its 6 O, Cr5 shares a face with 1 Ni, edges with 3 Cr, and corners with 6 Ni and 6 Cr (Cr–O–Cr 124 to 135°).", "Occupations of the d shells' natural orbitals, out of 1 for each spin, with U = 1 eV on Cr and 2.4 eV on Ni: Ni1, majority 1.00 × 3, 0.99 × 2 and minority 0.99 × 2, 0.97, 0.18 × 2; Ni2, majority 1.00 × 3, 0.99 × 2 and minority 1.00 × 3, 0.15 × 2; Cr1, majority 0.98 × 2, 0.97, 0.33 × 2 and minority 0.24 × 2, 0.14, 0.09 × 2; Cr2, majority 0.98 × 2, 0.97, 0.31 × 2 and minority 0.24 × 2, 0.11, 0.09 × 2. Other sites are left out."]}, "run_times": {"relaxation_and_ground_state": ["The learned potential PET-OMat, first guess at the structure, which DFT may not use (31 atoms): 10 s on 4 vCPUs (AMD EPYC).", "r²SCAN+U single point, 24 runs (spin-polarised): from 6 s (62 atoms, 25 k-points, light settings) to 30 s (31 atoms, 150 k-points) on 16 vCPUs, summing to 6.0 min.", "r²SCAN+U single point, 50 runs (31 atoms, 36 k-points, light settings): from 13 s to 41 s (spin-polarised) on 4 vCPUs, summing to 22 min.", "r²SCAN+U relaxation, 6 runs (spin-polarised): from 15 s (31 atoms, 36 k-points, 6 steps) to 39 s (62 atoms, 25 k-points, 5 steps) on 16 vCPUs (AMD EPYC), summing to 2.5 min.", "r²SCAN+U single point with band energies, 2 runs (62 atoms, 75 k-points, spin-polarised): 24 s (bands at 6 k-points) and 64 s (bands at 32 k-points) on 16 vCPUs (AMD EPYC).", "Together these used 4.1 vCPU-hours."]}}